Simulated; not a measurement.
{"formula": "RbLiPaBr6", "space_group": "P-31c", "property": "relaxed structure and formation energy", "method": {"name": "r²SCAN+rVV10", "program": "dft", "known_error": "On compounds of Pa to Cm in our tests, with or without rVV10, it missed over 50 measured formation enthalpies by 0.07 to 0.08 eV per atom and 147 volumes by 2.2% on average. Its competing phases and elements may have used any of our builds. Put on one zero, their energies agreed within 0.13 meV per atom in nine of ten, but about one magnetic run in fifty ended in another state."}, "notes": ["A learned potential took the relaxation's first steps, and DFT finished it. No distortion of lower symmetry was looked for, except any that an order of spins or orbitals brings, so the crystal may be unstable against one.", "The values with spin–orbit coupling rest on a further run, with no atom moved and the spins started along c. All the others leave it out. With Pa to Cm we haven't tested the coupling's effect on the formation energy against measurement, and it can differ much between functionals and between programs.", "The hull is built from a list of measured and predicted phases of these elements, in the same method. Most of those were relaxed by a learned potential and then loosely by DFT, which in a few left the potential's cell as it was.", "In our tests the cohesive energies of Th to Cm missed by up to 1 eV per atom.", "Our list of phases has no other structure of this formula, so none was compared.", "Few compounds of Pa have been made, so a missing competing phase is likelier than usual.", "A partly filled 5f shell has several states in r²SCAN, and a calculation can end in one that is up to 0.1 eV per atom above the lowest, with another gap and another ranking of the magnetic orders.", "The moments on protactinium are the spins alone, without the orbital moment, which opposes the spin and is usually as large or larger. The real moments on protactinium, and their order, may be quite different, or they may vanish.", "Protactinium has no stable isotope, so this crystal is radioactive.", "With spin–orbit coupling a gap in r²SCAN+rVV10 is usually too narrow, so it needn't be nearer the real one than the gap without.", "r²SCAN+rVV10 can choose the wrong magnetic order, or give one to a crystal that really has none."], "caution": "Some of these results are doubtful; see the notes after them.", "structure": {"cell": {"a": 7.138, "c": 14.822}, "sites": [["Rb", "2b", 0, 0, 0], ["Li", "2c", "1/3", "2/3", 0.25], ["Pa", "2d", "2/3", "1/3", 0.25], ["Br", "12i", 0.0061, 0.3712, 0.1415]], "relaxed_in": "r²SCAN+rVV10", "before_relaxation": {"source": "a calculated one from the Alexandria database", "space_group": "P-31c", "cell": {"a": 7.266, "c": 15.513}, "sites": [["Rb", "2b", 0, 0, 0], ["Li", "2c", "1/3", "2/3", 0.25], ["Pa", "2d", "2/3", "1/3", 0.25], ["Br", "12i", 0.0014, 0.3691, 0.1461]]}}, "values": {"formation_energy_eV_per_atom": -1.78, "energy_above_hull_meV_per_atom": 28, "cohesive_energy_eV_per_atom": 3.8, "band_gap_eV": 1.26, "gap_is_direct": true, "least_direct_gap_eV": 1.26, "density_g_per_cm3": 4.08, "volume_Å3_per_atom": 36.34, "magnetic_order": "ferromagnetic", "kind_of_order_is_decided_in_this_method": false, "net_moment_μB_per_formula_unit": 1.0, "formation_energy_with_spin_orbit_eV_per_atom": -1.776, "band_gap_with_spin_orbit_eV": 1.01, "dimensions_of_bonding": 3, "is_polar": false, "nearest_neighbours_Å": {"Li–Br": 2.75, "Pa–Br": 2.81, "Rb–Br": 3.36}, "neighbours": {"Rb": "6 Br at 3.36 Å [RbBr₆ octahedron, angles 85 to 95°]", "Li": "6 Br at 2.75 Å [LiBr₆ octahedron, angles 85 to 97°]", "Pa": "6 Br at 2.81 Å [PaBr₆ octahedron, angles 83 to 97°]", "Br": "1 Li at 2.75 Å, 1 Pa at 2.81 Å and 1 Rb at 3.36 Å"}, "lowest_mixture_of_other_formulas": [{"formula": "Rb2PaBr6", "space_group": "P2_1/c", "share_of_atoms": 0.5, "formation_energy_eV_per_atom": -1.897, "structure_is_from": "Alexandria"}, {"formula": "Li2PaBr6", "space_group": "P-31c", "share_of_atoms": 0.5, "formation_energy_eV_per_atom": -1.72, "structure_is_by_analogy": true}], "energy_above_that_mixture_meV_per_atom": 28}, "notes_on_the_results": {"notes": ["Through its 6 Br, Li shares edges with 3 Pa. Through its 6 Br, Pa shares edges with 3 Li. That count leaves out Rb.", "The formation energy is relative to bcc Rb, bcc Li, tetragonal Pa and solid Br₂.", "The magnetic order is undecided, since the lowest states are too close to rank with confidence. The spins lie 7.1 Å or more apart and hardly couple, so they would be paramagnetic at all but the lowest temperatures.", "The band gap is direct, at Γ. Both edges of the gap belong to the majority spin. The valence bands are as high at M, to within 0.01 eV. r²SCAN puts the filled 5f levels of protactinium too high and the empty ones too low, so the real gap may be much wider than r²SCAN's, as it was by 1.5 to 2 eV in our tests of three dioxides."]}, "run_times": {"relaxation_and_ground_state": ["The learned potential PET-MAD, first guess at the structure, which DFT may not use (18 atoms): 14 s on 4 vCPUs (AMD EPYC).", "r²SCAN+rVV10 single point, 6 runs (spin-polarised): from 7 s (18 atoms, 32 k-points) to 33 s (36 atoms, 16 k-points, light settings) on 16 vCPUs, summing to 78 s.", "r²SCAN+rVV10 single point, 4 runs (18 atoms, light settings): from 6 s (12 k-points) to 15 s (18 k-points, spin-polarised) on 4 vCPUs, summing to 44 s.", "r²SCAN+rVV10 relaxation, 3 runs (18 atoms, spin-polarised): from 15 s (32 k-points, 7 steps) to 23 s (75 k-points, 2 steps) on 16 vCPUs, summing to 54 s.", "r²SCAN+rVV10 single point with band energies, 3 runs (18 atoms, spin-polarised): from 10 s (75 k-points, bands at 17 k-points) to 22 s (75 k-points, bands at 29 k-points) on 16 vCPUs, summing to 48 s.", "r²SCAN+rVV10+SOC single point with band energies, 2 runs (18 atoms, 12 k-points): 16 s (bands at 11 k-points) and 17 s (with a search for the band edges over many further k-points) on 16 vCPUs (AMD EPYC).", "Together these used 61 vCPU-minutes."]}}